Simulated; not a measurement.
{"formula": "Sc4AuS2", "space_group": "Cmcm", "property": "relaxed structure and formation energy", "method": {"name": "r²SCAN", "program": "our DFT code", "known_error": "On compounds other than oxides and halides in our tests, it missed measured formation enthalpies by 0.06 eV per atom and volumes by 1.6% on average. Its competing phases and elements may have used any of our builds. Put on one zero, their energies agreed within 0.13 meV per atom in nine of ten, but about one magnetic run in fifty ended in another state."}, "notes": ["A learned potential took the relaxation's first steps, and DFT finished it. No distortion of lower symmetry was looked for, except any that an order of spins or orbitals brings, so the crystal may be unstable against one.", "The values with spin–orbit coupling rest on a further run, with no atom moved. All the others leave it out. In our tests on six compounds, our DFT code and VASP differed by 0.01 eV per atom on average in the coupling's effect on the formation energy.", "The hull is built from a list of measured and predicted phases of these elements, in the same method. Most of those were relaxed by a learned potential and then loosely by DFT, which in a few left the potential's cell as it was.", "In our tests the cohesive energies of 22 transition metals missed by 0.4 eV per atom on average, and a compound carries its elements' errors in proportion.", "The states at the Fermi level are averaged over about 0.1 eV.", "A label such as Sc1 counts that element's sites, in the structure's order.", "The formation energy is relative to hcp Sc (ferromagnetic in r²SCAN, unlike the real metal; the moments lower that metal by about 40 meV per Sc atom), fcc Au and orthorhombic S₈.", "Our list of phases has no other structure of this formula, so none was compared."], "values": {"formation_energy_eV_per_atom": -1.507, "energy_above_hull_meV_per_atom": 12, "cohesive_energy_eV_per_atom": 5.14, "band_gap_eV": 0.0, "states_at_fermi_level_per_eV_per_atom": 0.43, "unenhanced_sommerfeld_coefficient_mJ_per_K2_per_mol_of_atoms": 1.02, "density_g_per_cm3": 5.3, "volume_Å3_per_atom": 19.73, "magnetic_order": "none", "formation_energy_with_spin_orbit_eV_per_atom": -1.522, "band_gap_with_spin_orbit_eV": 0.0, "states_at_fermi_level_with_spin_orbit_per_eV_per_atom": 0.44, "dimensions_of_bonding": 3, "is_polar": false, "nearest_neighbours_Å": {"Sc–S": 2.54, "Sc–Au": 2.78}, "neighbours": {"Sc1": "4 S at 2.56 Å, 2 Au at 3.43 Å and 12 Sc at 3.62 to 3.73 Å", "Sc2": "2 S at 2.56 Å, 2 Au at 2.78 Å and 10 Sc (4 at 3.49, 2 at 3.63 and 4 at 3.73 Å)", "Sc3": "3 S (1 at 2.54 and 2 at 2.58 Å), 2 Au at 2.81 Å and 10 Sc at 3.24 to 3.64 Å", "Au": "8 Sc (2 at 2.78, 4 at 2.81 and 2 at 3.43 Å)", "S": "6 Sc (1 at 2.54, 3 at 2.56 and 2 at 2.58 Å) [SSc₆ octahedron, angles 86 to 93°]"}, "shortest_distances_of_other_pairs_Å": {"Au–Au": 3.63}, "lowest_mixture_of_other_formulas": [{"formula": "ScS", "space_group": "P6_3/mmc", "share_of_atoms": 0.571, "formation_energy_eV_per_atom": -2.123, "structure_is_by_analogy": true}, {"formula": "Sc2Au", "space_group": "Pnma", "share_of_atoms": 0.429, "formation_energy_eV_per_atom": -0.715, "structure_is_from": "the Materials Project"}], "energy_above_that_mixture_meV_per_atom": 12}, "structure": {"cell": {"a": 3.63, "b": 12.026, "c": 12.653}, "sites": [["Sc", "4a", 0, 0, 0], ["Sc", "4c", 0, 0.4348, 0.25], ["Sc", "8f", 0, 0.2739, 0.6221], ["Au", "4c", 0, 0.1095, 0.25], ["S", "8f", 0, 0.3633, 0.0594]], "relaxed_in": "r²SCAN", "before_relaxation": {"source": "a calculated one from the Alexandria database", "space_group": "Cmcm", "cell": {"a": 3.646, "b": 12.032, "c": 12.686}, "sites": [["Sc", "4a", 0, 0, 0], ["Sc", "4c", 0, 0.4348, 0.25], ["Sc", "8f", 0, 0.2735, 0.6201], ["Au", "4c", 0, 0.1097, 0.25], ["S", "8f", 0, 0.3636, 0.0602]]}}, "notes_on_the_results": {"notes": ["Through its 4 S, Sc1 shares edges with 4 Sc, and corners with 12 Sc (Sc–S–Sc 90 to 179°). Through its 2 S, Sc2 shares corners with 10 Sc (Sc–S–Sc 86 to 175°). Through its 3 S, Sc3 shares edges with 3 Sc, and corners with 9 Sc (Sc–S–Sc 86 to 179°). That count leaves out Au.", "The relaxed crystal is itself among the listed phases, one from Alexandria.", "No lower state came from starting with parallel spins."]}, "run_times": {"relaxation_and_ground_state": ["The learned potential PET-MAD, first guess at the structure, which DFT may not use (14 atoms): 10 s on 4 vCPUs (Intel Xeon).", "Our DFT code, r²SCAN single point, 2 runs (14 atoms): 19 s (180 k-points, light settings) and 22 s (40 k-points, spin-polarised) on 4 vCPUs (AMD EPYC).", "Our DFT code, r²SCAN single point, 3 runs (14 atoms): from 12 s to 13 s (both of those: 180 k-points, spin-polarised, light settings) on 16 vCPUs (AMD EPYC), summing to 38 s.", "Our DFT code, r²SCAN relaxation, 2 runs (14 atoms, 5 steps): 16 s (180 k-points) and 21 s (324 k-points) on 16 vCPUs (AMD EPYC).", "Our DFT code, r²SCAN single point with band energies (14 atoms, 192 k-points, bands at 147 k-points): 19 s on 16 vCPUs (AMD EPYC).", "Our DFT code, r²SCAN single point with density of states (14 atoms, 96 k-points, 768-point k-mesh for the density of states): 14 s on 16 vCPUs (AMD EPYC).", "Our DFT code, r²SCAN+SOC single point with density of states (14 atoms, 96 k-points, 768-point k-mesh for the density of states): 40 s on 16 vCPUs (AMD EPYC).", "Together these used 43 vCPU-minutes."]}}